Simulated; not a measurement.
{"formula": "C6H14Cl2MnN2O4", "space_group": "P2_1", "property": "altermagnetism and spin splitting", "method": {"name": "r²SCAN+rVV10", "program": "dft", "known_error": "Its classing of a given order agreed with a second analysis for all 137 antiferromagnets in our tests, and r²SCAN overstated the largest splitting by 40% in the one metal that we set against photoemission (Yang et al., arXiv:2405.12575)."}, "notes": ["These values belong to the calculated collinear order, which may well not be the real one, and another order would have others.", "The splittings leave out spin–orbit coupling, and are between each band and the same band of the other spin at its k-point. A mean splitting is over a mesh of 251 k-points that is skewed to keep off the planes where symmetry allows no splitting. Bands are paired in order of energy, which understates a splitting where they cross.", "The remaining notes are on the crystal's structure and ground state.", "Without a U, the gap in r²SCAN+rVV10 of a compound with moments on an open d shell can be several times too narrow.", "r²SCAN+rVV10 can choose the wrong magnetic order, or give one to a crystal that really has none."], "caution": "Some of these results are doubtful; see the notes after them.", "values": {"is_altermagnet": true, "largest_spin_moment_within_a_sphere_μB": 4.21, "wave_type": "d", "mean_splitting_in_the_top_1_eV_of_filled_states_eV": 0.0, "mean_splitting_in_the_bottom_1_eV_of_empty_states_eV": 0.003, "largest_splitting_in_those_filled_states_eV": 0.002, "is_clearly_below_other_sorts_of_order": false, "best_other_order_less_best_altermagnet_meV_per_magnetic_atom": -0.1}, "structure": {"cell": {"a": 6.235, "b": 11.425, "c": 8.156, "beta": 99.32}, "sites": [["N", "2a", 0.1287, 0, 0.3651], ["N", "2a", 0.391, 0.8729, 0.0588], ["H", "2a", -0.0133, 0.2209, 0.2044], ["H", "2a", 0.0283, 0.783, 0.5989], ["H", "2a", 0.0881, -0.0039, 0.2396], ["H", "2a", 0.173, 0.1319, 0.0141], ["H", "2a", 0.2583, 0.7858, 0.7583], ["H", "2a", 0.266, 0.9585, 0.4224], ["H", "2a", 0.2674, 0.5636, 0.7504], ["H", "2a", 0.2432, 0.9116, 0.0271], ["H", "2a", 0.266, 0.0708, 0.7111], ["H", "2a", 0.2562, 0.2564, 0.7871], ["H", "2a", 0.3223, 0.2541, 0.1031], ["H", "2a", 0.4155, 0.7124, 0.5496], ["H", "2a", 0.4539, 0.1168, 0.095], ["H", "2a", 0.5225, 0.9067, 0.0166], ["Mn", "2a", 0.2766, 0.549, 0.2881], ["C", "2a", 0.0054, 0.5512, 0.5485], ["C", "2a", 0.1184, 0.734, 0.7028], ["C", "2a", 0.1968, 0.6175, 0.6441], ["C", "2a", 0.3308, 0.1753, 0.0293], ["C", "2a", 0.3847, 0.2028, 0.8581], ["C", "2a", 0.4007, 0.768, 0.13], ["O", "2a", 0.0231, 0.0507, 0.6079], ["O", "2a", 0.2423, 0.7231, 0.1811], ["O", "2a", 0.3518, 0.6336, 0.5363], ["O", "2a", 0.4091, 0.0967, 0.7707], ["Cl", "2a", 0.1228, 0.4618, 0.0219], ["Cl", "2a", 0.421, 0.3721, 0.4465]], "relaxed_in": "r²SCAN+rVV10", "starting_structure": "a measured one from the Crystallography Open Database"}, "ground_state": {"method": "r²SCAN+rVV10", "program": "dft", "energy_above_hull_meV_per_atom": 132, "magnetic_order": "antiferromagnetic", "kind_of_order_is_decided_in_this_method": false}, "notes_on_the_results": {"notes": ["In the calculated order, spins are parallel out to 6.23 Å, and opposed in all of the Mn–Mn pairs at 7.02 Å and in all at 7.77 Å. The real crystal's pattern can be another.", "It is an altermagnet, of d-wave type. No translation or inversion takes one spin's atoms to the other's, but a twofold screw rotation does. So the two spins' bands are split, with a sign that changes across two surfaces through Γ. Of the orders that were searched, the best that isn't an altermagnet lies within 0.5 meV per Mn of it, which is too close to rank. That compares the best order of each sort on the structure and k-points of the search's rougher runs, and so leaves out what each gains by relaxing. An order that alternates from cell to cell is no altermagnet. For each of the 7 distinct ways to double the cell, the one that is most like this order was also run, with no atom moved from this order's own relaxed structure. The lowest of those, which alternates across the (1 0 −1) planes, lies within 0.5 meV per Mn of it, which is too close to rank. The energy that is given for the best other order counts the lowest of the doubled cells too.", "The remaining notes are on the crystal's structure and ground state.", "The magnetic order is undecided, since the lowest states are too close to rank with confidence.", "The gap depends on the order: in r²SCAN+rVV10 and on the same k-points, another state, with a net moment of 5.0 μB per formula unit, has a gap that is 0.07 eV narrower."]}, "run_times": {"this_property": ["r²SCAN+rVV10 single point with band energies (58 atoms, 72 k-points, bands at 125 k-points, spin-polarised): 3.7 min on 16 vCPUs (Intel Xeon).", "r²SCAN+rVV10 single point, 8 runs (spin-polarised): from 50 s to 1.7 min (both of those: 116 atoms, 24 k-points) on 16 vCPUs (Intel Xeon), summing to 10 min.", "Together these used 3.7 vCPU-hours."]}}